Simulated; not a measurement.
{"formula": "Cu2Se", "space_group": "C2/m", "property": "plasma frequency and Fermi velocity", "method": {"name": "r²SCAN+rVV10", "program": "The DFT code and BoltzTraP2 26.3.1", "known_error": "In our tests on 28 metals, its plasma frequencies missed the measured ones by 13% in the median and were mostly too high, most of all in the magnets Fe and FeSn, at 1.7 and 2.6 times the measured."}, "notes": ["BoltzTraP2 interpolated the bands from 580 irreducible k-points. The sums over the Fermi surface are at 300 K, without spin–orbit coupling. The plasma frequency is Drude's, unscreened. All electrons are taken to have one mean free path λ, which isn't calculated. Correlations that make electrons heavier are left out.", "The remaining notes are on the crystal's structure and ground state.", "r²SCAN+rVV10 puts Cu's and Ag's filled d levels too high, so such a compound's gap is typically 0.6 to 1.1 eV too narrow, and can close."], "values": {"plasma_frequency_eV": 1.84, "rms_fermi_velocity_1e5_m_per_s": 3.95, "resistivity_times_mean_free_path_1e-16_ohm_m2": 60.3, "lowest_plasma_frequency_eV": 1.16, "highest_plasma_frequency_eV": 2.24, "resistivity_times_mean_free_path_along_best_axis_1e-16_ohm_m2": 40.2, "resistivity_times_mean_free_path_along_worst_axis_1e-16_ohm_m2": 129}, "structure": {"cell": {"a": 7.514, "b": 3.819, "c": 6.861, "beta": 98.56}, "sites": [["Cu", "4i", 0.0103, 0, 0.3059], ["Cu", "4i", 0.3375, 0, 0.4365], ["Se", "4i", 0.3111, 0, 0.7914]], "relaxed_in": "r²SCAN+rVV10", "starting_structure": "a calculated one from the Alexandria database"}, "ground_state": {"method": "r²SCAN+rVV10", "program": "dft", "energy_above_hull_meV_per_atom": 52, "magnetic_order": "none"}, "notes_on_the_results": {"notes": ["The plasma frequency is 2.24 eV along b, 1.94 at 9° from [10−1] and 1.16 at 14° from [101], with a root mean square of 1.84. On their own k-mesh, these sums have 0.13 states per eV and atom at the Fermi level.", "The resistivity times λ is 40.2 × 10⁻¹⁶ Ω m² along b, 58.4 at 12° from [10−1] and 129 at 17° from [101], with a harmonic mean of 60.3."]}, "run_times": {"this_property": ["r²SCAN+rVV10 single point with band energies, 3 runs (6 atoms, 500 k-points): from 8 s (bands at 199 k-points) to 10 s (bands at 320 k-points) on 16 vCPUs (AMD EPYC), summing to 27 s.", "BoltzTraP2, band interpolation and Boltzmann transport, 2 runs (6 atoms, 4 bands): 3 s (199 irreducible k-points) and 5 s (580 irreducible k-points) on 4 vCPUs (AMD EPYC).", "Together these used 7.7 vCPU-minutes."]}}